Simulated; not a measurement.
{"formula": "KBBr4", "space_group": "Pmn2_1", "property": "electric field gradients and quadrupole couplings", "method": {"name": "r²SCAN+rVV10", "program": "dft", "known_error": "In our tests on 74 crystals, 83 quadrupole couplings of various elements lay typically 10% from the measured ones, and within 25% four times in five, though small ones can be far off."}, "notes": ["The gradients are for atoms at rest. Vzz is the tensor's principal value of largest size. A coupling is the size of eQVzz/h, for the isotope's tabulated quadrupole moment Q (Stone, IAEA, INDC(NDS)-0833, 2021). A site's number counts its element's sites in the structure's order.", "The remaining notes are on the crystal's structure and ground state.", "The gap of a halide in r²SCAN+rVV10 is typically 25 to 35% too narrow, by our tests."], "caution": "Some of these results are doubtful; see the notes after them.", "values": {"sites": {"K": {"Vzz_1e21_V_per_m2": -0.96, "asymmetry": 0.88, "isotope": "39K", "quadrupole_coupling_size_MHz": 1.4, "highest_NQR_line_MHz": 0.784}, "B": {"Vzz_1e21_V_per_m2": 0.051, "asymmetry": 0.42, "isotope": "11B", "quadrupole_coupling_size_MHz": 0.05, "highest_NQR_line_MHz": 0.026}, "Br1": {"Vzz_1e21_V_per_m2": 47.0, "asymmetry": 0.16, "Vzz_axis": "towards a neighbouring B", "isotope": "79Br", "quadrupole_coupling_size_MHz": 351, "highest_NQR_line_MHz": 176}, "Br2": {"Vzz_1e21_V_per_m2": 47.8, "asymmetry": 0.08, "Vzz_axis": "towards a neighbouring B", "isotope": "79Br", "quadrupole_coupling_size_MHz": 357, "highest_NQR_line_MHz": 179}, "Br3": {"Vzz_1e21_V_per_m2": 46.9, "asymmetry": 0.06, "Vzz_axis": "towards a neighbouring B", "isotope": "79Br", "quadrupole_coupling_size_MHz": 350, "highest_NQR_line_MHz": 175}}}, "structure": {"cell": {"a": 9.371, "b": 5.944, "c": 6.551}, "sites": [["K", "2a", 0, 0.2112, 0], ["B", "2a", 0, 0.8376, 0.5349], ["Br", "2a", 0, 0.1777, 0.5147], ["Br", "2a", 0, 0.7176, 0.2454], ["Br", "4b", 0.1736, 0.7346, 0.6939]], "relaxed_in": "r²SCAN+rVV10", "starting_structure": "a calculated one from the Open Quantum Materials Database"}, "ground_state": {"method": "r²SCAN+rVV10", "program": "dft", "energy_above_hull_meV_per_atom": 15, "magnetic_order": "none"}, "notes_on_the_results": {"notes": ["By Löwdin's projections, Br1's p orbital along the axis of Vzz holds 1.42 electrons, and the two across it 1.92 each on average; Br2's p orbital along the axis of Vzz holds 1.42 electrons, and the two across it 1.93 each on average; Br3's p orbital along the axis of Vzz holds 1.42 electrons, and the two across it 1.92 each on average. These counts move charge from anions to cations, so they compare only between sites with like neighbours, and to about 0.03 electron. In our tests such counts followed large changes of a gradient, but not always those of about 10%.", "Where the asymmetry is near 1, Vzz's sign and axis say little.", "The remaining notes are on the crystal's structure and ground state.", "The crystal's relaxation moved far from the starting structure.", "The crystal lies 15 meV per atom above another structure of this formula, one built by analogy with a form of KGaBr₄, in space group R3c."]}, "run_times": {"this_property": ["r²SCAN+rVV10 single point with electric field gradients (12 atoms, 96 k-points): 40 s on 4 vCPUs (Intel Xeon).", "r²SCAN+rVV10 single point (12 atoms, 96 k-points): 52 s on 4 vCPUs (Intel Xeon).", "Together these used 6.1 vCPU-minutes."]}}